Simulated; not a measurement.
{"formula": "SrZrSiO5", "space_group": "C2/c", "property": "Seebeck coefficient against doping and temperature", "of": {"carriers": "electrons"}, "method": {"name": "Boltzmann equation at a constant relaxation time, on HSE06's bands with spin–orbit coupling, as our own script fitted them to its levels and r²SCAN's", "program": "The DFT code and BoltzTraP2 26.3.1", "known_error": "In our only tests with gaps over 1 eV in r²SCAN, on three oxides and TiCoSb, whose gaps reach 2.2 eV, it fell short of all 14 measured coefficients, typically by a third."}, "notes": ["BoltzTraP2 interpolated the bands from 406 k-points that symmetry leaves distinct, and misses further points near the edges by about 2 meV.", "Each mass is that of one parabolic band with as many electrons and the same conductivity or Seebeck coefficient.", "The values without an axis are for grains of all orientations side by side. In so low a symmetry the axes are the conductivity's principal ones, which are found anew at each doping and temperature.", "While one sign of carrier conducts, the coefficient depends on how the relaxation time changes with energy, and not on its length. The second set of values has scattering in proportion to the density of states, which in doped crystals missed measurements by more, nearly always falling short, and sometimes had the wrong sign.", "Doping only moves the Fermi level in the static crystal's bands, which is crude at 10²¹ per cm³. Phonon drag and polarons are left out, and whether the crystal can be so doped or so heated isn't calculated.", "The remaining notes are on the crystal's structure and ground state.", "The gap in r²SCAN is typically 20 to 30% too narrow, by our tests."], "structure": {"cell": {"a": 6.883, "b": 9.187, "c": 7.451, "beta": 113.41}, "sites": [["Sr", "4e", 0, 0.3348, 0.25], ["Zr", "4a", 0, 0, 0], ["Si", "4e", 0, 0.683, 0.25], ["O", "4e", 0, 0.078, 0.25], ["O", "8f", 0.0968, 0.2138, 0.6245], ["O", "8f", 0.1792, 0.4264, 0.9017]], "relaxed_in": "r²SCAN", "starting_structure": "a calculated one from the Alexandria database"}, "values": {"net_doping_per_cm3": [1e+18, 1e+19, 1e+20, 1e+21], "seebeck_coefficient_microvolt_per_K": {"300 K": [-527, -331, -153, -59], "600 K": [-637, -440, -250, -104], "900 K": [-706, -508, -313, -144]}, "seebeck_coefficient_with_scattering_by_density_of_states_microvolt_per_K": {"300 K": [-464, -269, -97, 0], "600 K": [-557, -359, -169, -25], "900 K": [-618, -420, -226, -59]}, "seebeck_coefficient_by_axis_microvolt_per_K": {"best conducting": {"300 K": [-533, -337, -160, -66], "600 K": [-647, -450, -260, -109], "900 K": [-712, -514, -320, -145]}, "second": {"300 K": [-516, -319, -147, -57], "600 K": [-631, -433, -244, -109], "900 K": [-707, -509, -316, -154]}, "third": {"300 K": [-522, -326, -139, -29], "600 K": [-609, -411, -220, -74], "900 K": [-676, -478, -284, -123]}}, "conductivity_over_relaxation_time_1e18_per_ohm_m_s": {"300 K": [0.023, 0.23, 2.1, 15], "600 K": [0.019, 0.19, 1.8, 13], "900 K": [0.015, 0.15, 1.4, 11]}, "conductivity_over_relaxation_time_by_axis_1e18_per_ohm_m_s": {"best conducting": {"300 K": [0.039, 0.39, 3.8, 31], "600 K": [0.035, 0.35, 3.4, 28], "900 K": [0.029, 0.28, 2.8, 23]}, "second": {"300 K": [0.014, 0.14, 1.3, 8.2], "600 K": [0.011, 0.11, 1.1, 7.5], "900 K": [0.0086, 0.086, 0.83, 6.6]}, "third": {"300 K": [0.014, 0.14, 1.3, 6.1], "600 K": [0.01, 0.1, 0.93, 5.2], "900 K": [0.007, 0.069, 0.66, 4.4]}}, "fermi_level_above_the_conduction_band_bottom_eV": {"300 K": [-0.09, -0.03, 0.05, 0.2], "600 K": [-0.25, -0.13, 0.0, 0.18], "900 K": [-0.44, -0.26, -0.08, 0.14]}, "conductivity_mass_in_electron_masses": {"300 K": [1.2, 1.2, 1.3, 1.9], "600 K": [1.5, 1.5, 1.6, 2.1], "900 K": [1.9, 1.9, 2.0, 2.5]}, "seebeck_mass_in_electron_masses": {"300 K": [1.3, 1.3, 1.4, 2.0], "600 K": [1.5, 1.5, 1.6, 1.9], "900 K": [1.7, 1.7, 1.8, 1.9]}, "highest_power_factor_over_relaxation_time_1e10_W_per_m_K2_s": {"300 K": 5.4, "600 K": 15, "900 K": 24}, "doping_at_that_power_factor_per_cm3": {"300 K": 8e+20, "600 K": 6e+20, "900 K": 8e+20}, "seebeck_coefficient_at_that_power_factor_microvolt_per_K": {"300 K": -64, "600 K": -133, "900 K": -159}, "with_a_coefficient_of_at_least_100_microvolt_per_K": {"highest_power_factor_over_relaxation_time_1e10_W_per_m_K2_s": {"300 K": 5.1}, "doping_at_that_power_factor_per_cm3": {"300 K": 2e+20}, "seebeck_coefficient_at_that_power_factor_microvolt_per_K": {"300 K": -111}}, "gap_of_these_bands_eV": 6.1}, "ground_state": {"method": "r²SCAN", "program": "dft", "energy_above_hull_meV_per_atom": 18, "magnetic_order": "none"}, "notes_on_the_results": {"notes": ["The bands are r²SCAN's, corrected by a fit to HSE06's own levels at 40 k-points. Near the edges the fit misses a point that is left out of it by about 3 meV, on average.", "The bands have a gap of 6.10 eV, against a gap of 4.94 eV in r²SCAN with spin–orbit coupling.", "Within 0.3 eV of their bottom, the conduction bands have minima at Γ (one valley).", "The highest power factor is sought among the dopings of 10¹⁷ to 10²¹ per cm³ that give the coefficient the carriers' own sign, and leave the Fermi level within 0.5 eV of the gap. At 300 K its coefficient is under 100 μV/K in size, so the carriers' own conduction of heat would leave a poor thermoelectric."]}, "run_times": {"this_property": ["r²SCAN+SOC single point with band energies, 8 runs (16 atoms, 45 k-points): from 10 s (bands at 10 k-points) to 46 s (bands at 86 k-points) on 16 vCPUs (AMD EPYC), summing to 3.2 min.", "Gaussian-process model of a hybrid's correction to the bands, 3 runs: 4 to 5 s each on 4 vCPUs (Intel Xeon), summing to 14 s.", "HSE06+SOC single point with band energies, 2 runs (16 atoms, 3×3×3 k-mesh, light settings): 59 s (bands at 18 k-points) and 99 s (bands at 12 k-points) on 16 vCPUs (AMD EPYC).", "BoltzTraP2, band interpolation and Boltzmann transport (16 atoms, 15 bands, 406 irreducible k-points): 8 s on 4 vCPUs (Intel Xeon).", "BoltzTraP2, band interpolation and search for valleys (16 atoms, 15 bands, 406 irreducible k-points): 4 s on 4 vCPUs (Intel Xeon).", "Together these used 95 vCPU-minutes."]}}